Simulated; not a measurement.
{"formula": "Cd4ZnSe5", "space_group": "R3m", "property": "large polarons", "method": {"name": "r²SCAN+rVV10, by Fröhlich's model and Feynman's solution of it, from the band masses, the Born charges and the vibrations at Γ, with the response to a field in r²SCAN", "program": "dft", "known_error": "In our tests on six simple semiconductors and halides, the electrons' coupling lay within 20% of the value that follows from measurements in five (listed by Devreese, arXiv:cond-mat/0004497) and was half of it in CuCl (whose measured phonon we took from memory), and holes, edges of d or f bands and compounds of Pb, Bi or Po weren't tested."}, "notes": ["Spin–orbit coupling is left out. Where an edge is made of the levels of Se, other than s levels, it can change that carrier's mass severalfold, and the other values change with the mass.", "Masses are in electron masses, at the polar phonons' energy from each band edge, and α is the Fröhlich coupling. The model leaves out short-range forces, which can trap a carrier whatever its α."], "caution": "Some of these results are doubtful; see the notes after them.", "values": {"electron_frohlich_coupling": 0.373, "electron_polaron_binding_meV": 9.8, "electron_polaron_mass_m_e": 0.11, "hole_frohlich_coupling": 0.942, "hole_polaron_binding_meV": 25, "hole_polaron_mass_m_e": 0.85, "mean_longitudinal_polar_phonon_meV": 26}, "structure": {"cell": {"a": 4.24, "c": 52.336}, "sites": [["Cd", "3a", 0, 0, 0], ["Cd", "3a", 0, 0, 0.1965], ["Cd", "3a", 0, 0, 0.4018], ["Cd", "3a", 0, 0, 0.5983], ["Zn", "3a", 0, 0, 0.7986], ["Se", "3a", 0, 0, 0.0503], ["Se", "3a", 0, 0, 0.2468], ["Se", "3a", 0, 0, 0.4523], ["Se", "3a", 0, 0, 0.6485], ["Se", "3a", 0, 0, 0.8452]], "relaxed_in": "r²SCAN+rVV10", "starting_structure": "a calculated one from the Alexandria database"}, "ground_state": {"method": "r²SCAN+rVV10", "program": "dft", "energy_above_hull_meV_per_atom": 18, "magnetic_order": "none"}, "notes_on_the_results": {"notes": ["ε∞ is 6.55 and ε₀ is 9.95, and 1/ε∞ − 1/ε₀, as a mean over directions, is 0.0522. The longitudinal polar modes that screen most lie at about 27 meV.", "Electrons, at Γ: the conductivity mass is 0.10, and α uses ⟨√m⟩² = 0.098. Summed over the polar modes, α is 0.37, and with a mean phonon of 26 meV the length √(ħ/2mω) is 38.6 Å. The polaron is bound by 9.8 meV, and its mass is 0.11.", "Holes, at Γ: the conductivity mass is 0.70, and α uses ⟨√m⟩² = 0.63, over 2 bands. Summed over the polar modes, α is 0.94, and with a mean phonon of 26 meV the length √(ħ/2mω) is 15.2 Å. The polaron is bound by 25.0 meV, and its mass is 0.85. With the band's anisotropy, the coupling adds to the polaron's mass, to first order, as α = 1.09 would in a round band. By direction and band, the masses run from about 0.090 to 3.4 or more, so one mass stands for them only roughly.", "Each band within 0.12 eV of an edge is calculated out to 0.4 Å⁻¹ from it, and interpolated smoothly between the calculated directions. The conductivity mass is from the carriers' mean squared speed in those bands, by Boltzmann's weights. Their kT is set to two fifths of the phonons' energy, so that a parabolic band's current would be carried at that energy.", "For the coupling and the range of masses, a band is taken as a parabola in each direction, which understates α and the polaron's mass where it flattens further out. Where it doesn't reach the phonons' energy, the parabola is fitted where it comes nearest to that, and is rough. In the coupling, a split-off band counts by its Boltzmann factor at 300 K, or is left out if it's over 0.04 eV away and flat in some direction. A polaron's mass is the conductivity mass times the factor that Feynman's whole solution gives for the ellipsoid that best fits its band.", "With so narrow a calculated gap, ε∞ and a light band's mass can be far off, and the polarons' values with them.", "The remaining notes are on the crystal's structure and ground state.", "At its size, the gap in r²SCAN+rVV10 is typically 20 to 40% too narrow, by our tests, and can be under half the real one."]}, "run_times": {"this_property": ["r²SCAN+rVV10 finite-difference Γ-point phonons with their ground state (10 atoms, 100 k-points): 1.8 min on 16 vCPUs (AMD EPYC).", "r²SCAN DFPT permittivity and Born charges with their ground state (10 atoms, 100 k-points, 675-point k-mesh for the density and further k-points of its own for the field's response): 94 s on 16 vCPUs (AMD EPYC).", "r²SCAN+rVV10 single point with band energies (10 atoms, 49 k-points, bands at 56 k-points): 8 s on 16 vCPUs (AMD EPYC).", "Together these used 55 vCPU-minutes."]}}